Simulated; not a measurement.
{"formula": "Ca3Fe3SbSi2O14", "space_group": "P321", "property": "lattice thermal conductivity", "of": {"temperature_K": 300}, "method": {"name": "harmonic phonons by finite displacements in r²SCAN+U", "program": "Our DFT code for the forces and phonopy 4.13 for the interpolation, with our own scripts for the force constants and sums", "known_error": "In our tests of r²SCAN, 11 of 136 crystals with a measured structure had an imaginary mode, and in 7 crystals whose lowest mode was at 20i to 73i cm⁻¹, VASP's lay within 9 cm⁻¹ of it."}, "notes": ["Its magnetic state has less symmetry than its space group, as has any distortion that comes with it, which can split modes, and where it makes two kinds of one named point, the softer is listed.", "The values leave out spin–orbit coupling.", "The remaining notes are on the crystal's structure and ground state.", "In our tests on oxides, the gap in r²SCAN with a U missed measured ones by 0.5 eV on average, and was about as often too wide as too narrow.", "r²SCAN+U can choose the wrong magnetic order, or give one to a crystal that really has none."], "caution": "Some of these results are doubtful; see the notes after them.", "structure": {"cell": {"a": 8.125, "c": 5.078}, "sites": [["Ca", "3e", 0.4268, 0, 0], ["Fe", "3f", 0.7499, 0, 0.5], ["Sb", "1a", 0, 0, 0], ["Si", "2d", "1/3", "2/3", 0.4467], ["O", "2d", "1/3", "2/3", 0.762], ["O", "6g", 0.0784, 0.2227, 0.7673], ["O", "6g", 0.1548, 0.6766, 0.3099]], "relaxed_in": "r²SCAN+U (U = 2.5 eV on Fe)", "starting_structure": "a calculated one from the Materials Cloud three-dimensional crystals database, as copied in the data set Massive Atomic Diversity"}, "values": {"conductivity_W_per_m_K": null}, "ground_state": {"method": "r²SCAN+U", "program": "our DFT code", "energy_above_hull_meV_per_atom": 42, "magnetic_order": "ferrimagnetic", "kind_of_order_is_decided_in_this_method": false}, "notes_on_the_results": {"notes": ["No conductivity was calculated, since the Boltzmann equation needs every phonon to be real.", "There are imaginary modes at 6 of the 6 wavevectors that were calculated. The lowest calculated mode is 38i cm⁻¹ at A. It has 68% of its kinetic energy on Ca and 19% on O, and moves the atoms mostly perpendicular to c. Ca moves furthest. So the crystal would distort at 0 K, unless zero-point motion prevents it. Heat can make such a structure stable, which harmonic phonons can't show.", "The remaining notes are on the crystal's structure and ground state.", "The magnetic order is undecided, since most of the net moment is that of Fe spins, alone or in chains or layers, on which the other spins' couplings largely cancel, and no order was obtained that differs only in that these alternate.", "A non-collinear magnetic order, of which none was calculated, is likely to be lower."]}, "run_times": {"this_property": ["Our DFT code, r²SCAN+U single point, 317 runs (spin-polarised): from 19 s (23 atoms, 64 k-points) to 2.0 min (46 atoms, 32 k-points) on 16 vCPUs, summing to 4.7 h.", "Our DFT code, PBEsol+U single point (23 atoms, 36 k-points, spin-polarised): 21 s on 4 vCPUs (AMD EPYC).", "Our DFT code, PBEsol+U single point (23 atoms, 144 k-points, spin-polarised): 21 s on 16 vCPUs (AMD EPYC).", "Our DFT code, PBEsol+U relaxation (23 atoms, 36 k-points, spin-polarised, 6 steps): 19 s on 16 vCPUs (AMD EPYC).", "Our DFT code, PBEsol+U single point with band energies, 3 runs (23 atoms, 144 k-points, spin-polarised): from 36 s (bands at 15 k-points) to 56 s (bands at 88 k-points) on 16 vCPUs (AMD EPYC), summing to 2.4 min.", "Our DFT code, PBEsol+U DFPT permittivity and Born charges with their ground state (23 atoms, 48 k-points, 360-point k-mesh for the field's response in a reduced basis, spin-polarised): 8.1 min on 32 vCPUs (AMD EPYC).", "phonopy, phonon spectrum and thermal properties from given force constants (23 atoms): 32 s on 4 vCPUs (Intel Xeon).", "phonopy, phonon density of states from given force constants (23 atoms): 11 s on 4 vCPUs (Intel Xeon).", "Together these used 81 vCPU-hours."]}}